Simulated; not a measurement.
{"formula": "MnPdPtCu", "space_group": "F-43m", "property": "relaxed structure and formation energy", "method": {"name": "r²SCAN", "program": "our DFT code", "known_error": "On magnetic metals in our tests, it missed measured formation enthalpies by 0.08 eV per atom and volumes by 2% on average. Its competing phases and elements may have used any of our builds. Put on one zero, their energies agreed within 0.13 meV per atom in nine of ten, but about one magnetic run in fifty ended in another state."}, "notes": ["A learned potential took the relaxation's first steps, and DFT finished it. No distortion of lower symmetry was looked for, except any that an order of spins or orbitals brings, so the crystal may be unstable against one.", "The values with spin–orbit coupling rest on a further run, with no atom moved and the spins started along c. All the others leave it out. In our tests on six compounds, our DFT code and VASP differed by 0.01 eV per atom on average in the coupling's effect on the formation energy.", "The hull is built from a list of measured and predicted phases of these elements, in the same method. Most of those were relaxed by a learned potential and then loosely by DFT, which in a few left the potential's cell as it was.", "In our tests the cohesive energies of 22 transition metals missed by 0.4 eV per atom on average, and a compound carries its elements' errors in proportion.", "The states at the Fermi level are averaged over about 0.1 eV.", "Our list of phases has no other structure of this formula, so none was compared.", "r²SCAN can give a metal moments that are too large, or that the real one lacks, and can choose the wrong order."], "caution": "Some of these results are doubtful; see the notes after them.", "values": {"formation_energy_eV_per_atom": -0.411, "energy_above_hull_meV_per_atom": 33, "cohesive_energy_eV_per_atom": 4.64, "band_gap_eV": 0.0, "states_at_fermi_level_per_eV_per_atom": 0.22, "unenhanced_sommerfeld_coefficient_mJ_per_K2_per_mol_of_atoms": 0.51, "density_g_per_cm3": 12.4, "volume_Å3_per_atom": 14.06, "magnetic_order": "antiferromagnetic", "kind_of_order_is_decided_in_this_method": true, "net_moment_μB_per_formula_unit": 0.0, "formation_energy_with_spin_orbit_eV_per_atom": -0.395, "band_gap_with_spin_orbit_eV": 0.0, "states_at_fermi_level_with_spin_orbit_per_eV_per_atom": 0.23, "dimensions_of_bonding": 3, "is_polar": false, "nearest_neighbours_Å": {"Mn–Pt": 2.63, "Pd–Cu": 2.63}, "neighbours": {"Mn": "4 Pt at 2.63 Å, 4 Pd at 2.63 Å and 6 Cu at 3.04 Å", "Pd": "4 Cu at 2.63 Å, 4 Mn at 2.63 Å and 6 Pt at 3.04 Å", "Pt": "4 Mn at 2.63 Å, 4 Cu at 2.63 Å and 6 Pd at 3.04 Å", "Cu": "4 Pd at 2.63 Å, 4 Pt at 2.63 Å and 6 Mn at 3.04 Å"}, "lowest_mixture_of_other_formulas": [{"formula": "MnPd6Cu5", "space_group": "P2/m", "share_of_atoms": 0.5, "formation_energy_eV_per_atom": -0.217, "structure_is_from": "OQMD"}, {"formula": "MnPt", "space_group": "P4/mmm", "share_of_atoms": 0.333, "formation_energy_eV_per_atom": -0.76, "structure_is_from": "the Materials Project"}, {"formula": "MnPt2Cu", "space_group": "P4/mmm", "share_of_atoms": 0.167, "formation_energy_eV_per_atom": -0.491, "structure_is_from": "OQMD"}], "energy_above_that_mixture_meV_per_atom": 33}, "structure": {"cell": {"a": 6.082}, "sites": [["Mn", "4a", 0, 0, 0], ["Pd", "4c", 0.25, 0.25, 0.25], ["Pt", "4d", 0.75, 0.75, 0.75], ["Cu", "4b", 0.5, 0.5, 0.5]], "relaxed_in": "r²SCAN", "before_relaxation": {"source": "a calculated one from the Alexandria database", "space_group": "F-43m", "cell": {"a": 6.126}, "sites": [["Mn", "4a", 0, 0, 0], ["Pd", "4c", 0.25, 0.25, 0.25], ["Pt", "4d", 0.75, 0.75, 0.75], ["Cu", "4b", 0.5, 0.5, 0.5]]}}, "notes_on_the_results": {"notes": ["The formation energy is relative to antiferromagnetic δ-Mn (lower in r²SCAN than its usual form), fcc Pd (ferromagnetic in r²SCAN, unlike the real metal; the moments lower that metal by about 10 meV per Pd atom), fcc Pt and fcc Cu.", "A non-collinear magnetic order, of which none was calculated, is likely to be lower.", "In its magnetic order, a distortion shifts atoms by up to 0.01 Å, which is averaged out in the structure that is given.", "Its electrons could fill whole bands, but these overlap the next by at least 1.37 eV."]}, "run_times": {"relaxation_and_ground_state": ["The learned potential PET-OMat, first guess at the structure, which DFT may not use (4 atoms): 9 s on 4 vCPUs (AMD EPYC).", "Our DFT code, r²SCAN single point, 5 runs (spin-polarised): from 7 s (4 atoms, 6×6×6 k-mesh) to 24 s (8 atoms, 512 k-points, light settings) on 4 vCPUs (AMD EPYC), summing to 72 s.", "Our DFT code, r²SCAN single point, 6 runs (spin-polarised): from 14 s (16 atoms, 256 k-points, light settings) to 45 s (16 atoms, 1,024 k-points) on 16 vCPUs (AMD EPYC), summing to 2.2 min.", "Our DFT code, r²SCAN relaxation (4 atoms, 9×9×9 k-mesh, spin-polarised, 2 steps): 11 s on 4 vCPUs (AMD EPYC).", "Our DFT code, r²SCAN relaxation, 3 runs (spin-polarised, 4 steps): from 7 s (4 atoms, 16×16×16 k-mesh) to 19 s (16 atoms, 196 k-points) on 16 vCPUs (AMD EPYC), summing to 37 s.", "Our DFT code, r²SCAN single point with band energies (16 atoms, 1,024 k-points, bands at 111 k-points, spin-polarised): 72 s on 16 vCPUs (AMD EPYC).", "Our DFT code, r²SCAN single point with density of states (16 atoms, 100 k-points, 800-point k-mesh for the density of states, spin-polarised): 30 s on 16 vCPUs (AMD EPYC).", "Our DFT code, r²SCAN+SOC single point with density of states (16 atoms, 100 k-points, 800-point k-mesh for the density of states): 2.3 min on 16 vCPUs (AMD EPYC).", "Together these used 1.9 vCPU-hours."]}}